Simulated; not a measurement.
{"formula": "TiCoGa2", "space_group": "Cmcm", "property": "magnetic ground state among collinear orders", "method": {"name": "r²SCAN", "program": "dft", "known_error": "On metals of V to Ni other than oxides and halides in our tests, it told rightly whether a magnet has a net moment or is an antiferromagnet in 82 of 96, made strong magnets' net moments 14% too large on average, and gave moments to 13 of 22 that have no magnetic order. Its competing phases and elements may have used any of our builds. Put on one zero, their energies agreed within 0.13 meV per atom in nine of ten, but about one magnetic run in fifty ended in another state."}, "notes": ["The moments are spins alone, and a site's is that within a sphere whose radius is about 0.4 of its atom's shortest bond.", "r²SCAN puts the magnetic metals Cr, Fe and Co too low in energy beside many of their compounds, so one that has been made can seem unstable, most of all where that element is among its competing phases.", "Plain r²SCAN's moments in the antiferromagnetic metals that we tested were about right where the measured ones are large, but 1 to 2 μB too high where those are about 2 μB or less. Plain r²SCAN also gives moments, small or large, to many metals that have no magnetic order."], "caution": "Some of these results are doubtful; see the notes after them.", "values": {"magnetic_order": "antiferromagnetic", "kind_of_order_is_decided_in_this_method": false, "net_moment_μB_per_formula_unit": 0.0, "site_moments_μB": {"Co": [0.36, -0.36]}, "list_of_orders": [{"order": "the ground state's order (spins opposed in all of the Co–Co pairs at 3.80 Å)", "energy_meV_per_magnetic_atom": -0.8}, {"order": "no moments", "energy_meV_per_magnetic_atom": 0}]}, "structure": {"cell": {"a": 3.973, "b": 9.11, "c": 6.168}, "sites": [["Ti", "4c", 0, 0.0726, 0.25], ["Co", "4c", 0, 0.8058, 0.25], ["Ga", "8f", 0, 0.3625, 0.0441]], "relaxed_in": "r²SCAN", "starting_structure": "a calculated one from the Alexandria database"}, "ground_state": {"method": "r²SCAN", "program": "dft", "energy_above_hull_meV_per_atom": 80}, "notes_on_the_results": {"notes": ["By their coarse meshes of k-points, the list's energies can be several meV off.", "The magnetic order is undecided, since the lowest states are too close to rank with confidence. The values are for one of them. Spins are opposed in all of the Co–Co pairs at 3.81 Å and in none at 3.97 Å. The spins form alternating (011) layers, 2.6 Å apart. Only some starts reach its moments, and DFT often gives such a metal moments that the real one lacks, so this one's may not be real.", "This is the lowest state found from 12 collinear starts. The list's distances and energies, per Co, are from rougher runs with fewer k-points, on the structure relaxed from parallel spins. With the two compared states relaxed and with the full k-points, this state lies 0.5 meV per Co below the state without moments."]}}